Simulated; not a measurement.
{"formula": "HfNAt", "space_group": "Pmmn", "property": "refractive index and optical absorption", "method": {"name": "r²SCAN+rVV10 by independent particles, moved to HSE06's gap, without excitons, local fields, phonons or spin–orbit coupling", "program": "dft", "known_error": "In our tests on 54 crystals with direct gaps over 1.2 eV, it missed the refractive index measured below the gap by 3% on average, while Abbe numbers were about a quarter too high, and absorption near the edge was often only half the measured."}, "notes": ["Local fields would lower the index and the absorption most for light polarised perpendicular to its layers. In our tests on four layered semiconductors, that index less the one within the layers was 0.2 to 0.6 too high, so a large birefringence may be half the real one, and a small one many times too small or of the wrong sign. If p, d or f levels of At form a band edge, spin–orbit coupling mixes them, which can brighten a weak or forbidden transition, though not one that parity forbids, and can shrink the spread between polarisations.", "The onsets share the error of HSE06's gap. We have no test against measurement on compounds of Po or At, and in our tests on 56 of Tl, Pb or Bi, HSE06 without spin–orbit coupling missed the measured gap by 0.5 eV on average, and was usually too wide.", "The remaining notes are on the crystal's structure and ground state.", "Rough estimates, from structures that learned potentials relaxed, put some other structures of this formula higher, and DFT didn't calculate them.", "Nearly all the compounds of At from which the hull is built are copies of like elements' compounds, so a missing competing phase is likelier than usual.", "Spin–orbit coupling, left out unless a result names it, is strong in At. In our r²SCAN tests it raised four astatides' formation energies by 0.2 eV per At atom, lowered KAtF₄'s by as much, and narrowed the astatides' gaps by up to 0.9 eV.", "The gap in r²SCAN+rVV10 is typically 20 to 30% too narrow, by our tests.", "With spin–orbit coupling a gap in r²SCAN+rVV10 is usually too narrow, so it needn't be nearer the real one than the gap without."], "caution": "Some of these results are doubtful; see the notes after them.", "values": {"refractive_index_at_long_wavelengths": 2.52, "electronic_permittivity": 6.36, "refractive_index_at_589_nm": 2.7, "refractive_index_at_589_nm_by_polarisation": {"along a": 2.97, "along b": 2.56, "along c": 2.54}, "birefringence_at_long_wavelengths": 0.336, "birefringence_at_589_nm": 0.43, "abbe_number": null, "onset_of_direct_absorption_at_1_per_μm_eV": 2.51, "onset_above_band_gap_eV": 0.57, "onset_of_direct_absorption_at_10_per_μm_eV": 3.54, "direct_absorption_at_589_nm_per_μm": 0.52, "efficiency_of_an_ideal_solar_cell_0.5_μm_thick_by_direct_absorption_percent": 13.3}, "structure": {"origin_choice": 2, "cell": {"a": 3.754, "b": 4.099, "c": 9.649}, "sites": [["Hf", "2a", 0.25, 0.25, 0.0847], ["N", "2b", 0.25, 0.75, 0.0249], ["At", "2b", 0.25, 0.75, 0.6689]], "relaxed_in": "r²SCAN+rVV10", "starting_structure": "a guess, made by putting other elements into another crystal's structure, with its cell estimated from like compounds, by learned potentials and a fit to DFT's volumes"}, "ground_state": {"method": "r²SCAN+rVV10", "program": "dft", "energy_above_hull_meV_per_atom": 0, "magnetic_order": "none"}, "notes_on_the_results": {"notes": ["Every transition is moved up by 0.49 eV, which makes the least direct gap 1.94 eV, as in HSE06. That is also its band gap.", "The transition across r²SCAN+rVV10's least direct gap, at Γ, is weak: its Kane energy 2|p|²/m is 0.45 eV, as a mean over polarisations (0.00 along a, 1.3 along b and 0.00 along c). The first transition at that point whose mean Kane energy is 1 eV or more lies 1.29 eV higher.", "Direct absorption that is under 1 per μm, but can still matter in a thick piece, begins at the least direct gap of 1.94 eV.", "Some polarisation reaches 1 per μm at 1.99 eV, and at 3.48 eV all of them do, a spread of 1.49 eV. By axis, it is first reached at 2.51 eV along a, 1.99 eV along b and 3.48 eV along c. In between, the strongest absorption falls back to 1.9 per μm, at 2.74 eV.", "Up to 9 eV, the mean ε₂, smoothed by 0.1 eV, has peaks of 10 at 5.1 eV and 7.3 at 7.4 eV.", "Light of 589 nm lies above the direct gap, so the index there is the real part of a complex one, which we haven't tested and which can change fast with the wavelength. The mean index rises by 0.1251 from 656 to 486 nm, for an Abbe number of 13.6, which doesn't count, since the crystal absorbs at or near those wavelengths.", "Sunlight (AM1.5G) offers 15.9 mA/cm² above the band gap of 1.94 eV, of which a film 500 nm thick on a mirror, with no reflection at its front, absorbs 8.9. With only the radiative loss of a perfect absorber with that gap, a film's efficiency would be 13.3%.", "Spin–orbit coupling, which is left out, narrows the least direct gap by 0.51 eV, and may move the onsets by as much. The absorption at 589 nm could then be much stronger. A solar cell's efficiency could be far from this one."]}, "run_times": {"this_property": ["HSE06 single point with band energies (6 atoms, 147 k-points, bands at 5 k-points): 52 s on 16 vCPUs (Intel Xeon).", "r²SCAN+rVV10 single point with independent-particle optics, 2 runs (6 atoms, 120 k-points): 20 s (1 k-point for the optics, 20 empty bands) and 96 s (38 empty bands, k·p interpolation between the k-points) on 4 vCPUs (AMD EPYC).", "Together these used 22 vCPU-minutes."]}}